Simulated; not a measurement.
{"film": "amorphous In–Ga–Zn oxide (In:Ga:Zn = 1:1:4)", "defect": "one H in an oxygen vacancy", "method": "Plane-wave PAW DFT in VASP 6.6.1, with the potentials In_d, Ga_d_GW, Zn, O and H, at 450 eV, in a periodic amorphous cell of about 72 metal atoms, made self-consistent at the one k-point (¼, ¼, ¼). Each run begins with a rough one in PBEsol, which in a charged cell gives a BRMIX warning, as it starts from neutral atoms. Every run is a single point at a structure that r²SCAN relaxed in our DFT code, in a cell that a learned potential had quenched. A defect's structure is a minimum from a search about one site. It needn't be the lowest there, nor its charge the stable one. The cell has one defect for about 100 O, and a uniform background cancels any charge. Its O are matched to the perfect film's by the least movement, which also names any vacant site, and a distance from the defect is from the nearest of that site and its H. r²SCAN and LAK are meta-GGAs, and HSE06 is a screened hybrid. A hyperfine coupling, as ESR or ENDOR sees it, is between the cell's one unpaired electron and a nucleus, with the atoms at rest, scalar relativity and no spin–orbit coupling. It has an isotropic (Fermi contact) part and a dipolar one, and its principal values include both. The core's polarisation is included for O, and left out for the metals. The nuclear g-factors are 5.586 for ¹H, −0.758 for ¹⁷O, 1.231 for ¹¹⁵In, 1.344 for ⁶⁹Ga and 0.350 for ⁶⁷Zn, from PySCF's table. An atom's spin is that within its own sphere, so the atoms' spins add up to less than one, and H's small sphere holds only about 37% of a neutral H atom's. The spread is the share of the atoms over which the spin lies, by the participation ratio of their spins' sizes. The pattern's standard deviation is that in field of all the ESR lines together, resolved splittings included, from the couplings of all the cell's In, Ga and H, taken as those isotopes, over all directions, at a g of 2 and in a much greater field. It isn't one line's width, and where one nucleus gives most of it, ESR may see separate lines. In, Ga and Zn count as bonded to O within 2.65, 2.35 and 2.5 Å, and to H within 2.45, 2.2 and 2.25, and H to O within 1.3.", "film's_making": "The film is modelled by 6 cubic, periodic and stoichiometric cells of 156 atoms, with no surface and no hydrogen of their own. A learned potential cooled each from a melt, at 10 K/ps from 1,900 to 700 K, at no pressure. 2 more of this film's cells were dropped for beginning to crystallise. r²SCAN relaxed the cells to zero pressure, though a cube keeps a shear stress of about 1 GPa, and aged them: it put a vacancy (neutral, and +2) or a proton at each O, or a hydride beside each metal atom, relaxed, undid that and relaxed again, and kept any form that was over 0.04 eV lower with no O–O or metal–metal bond. A wider search can still find lower ones. A sputtered or ALD film isn't made so, and its structure may differ.", "known_errors": "Such a form is almost never the stable one, and many sites have none. Of about 2,100, 99% lay over the mean of the two neighbouring charges in HSE06, and a neutral H atom by 1.7 to 3.2 eV. In eight small radicals in r²SCAN, each element's largest principal values were on average within 3% of those of PySCF with all electrons. In another, whose spin lies in a p orbital of O, r²SCAN's isotropic part there was 50% too large, and HSE06's 4%. At a Zn with spin in its d shell, the core's term that is left out can exceed the isotropic coupling. In six defects' cells in r²SCAN, four k-points moved the largest isotropic coupling by at most 3%, though in three the gap closed, so a larger cell, which wasn't tried, might not hold the electron so. LAK's and HSE06's values are at r²SCAN's structure, and would differ at their own. No second code has repeated a film.", "lab_check": "Against the largest principal values at ten nuclei, of interstitial Zn in ZnSe, H in CaF₂, muonium in MgO and the radicals ZnH, GaO and InO, HSE06's median miss was 5%, with eight within 30%, which passes our bars of 15% and three quarters. r²SCAN's was 5%, and LAK's 6%. But the only Ga and In among them, in GaO and InO, were 46 and 68% too small in HSE06, 30 and 44% in r²SCAN, and 10 and 12% in LAK. We found no measured coupling of a vacancy, or in a film.", "series": "Hyperfine couplings: single H atoms in oxygen vacancies in amorphous In–Ga–Zn oxide (In:Ga:Zn = 1:1:4)", "cell": {"name": "cell 5, site 97", "atoms_with_no_defect": "In12 Ga12 Zn48 O84", "side_Å": 12.55, "film's_density_g/cm³": 5.7}, "charge": "0", "hydrogen_is": "H on metal", "metals_about_the_vacant_site_in_the_perfect_film": "GaZn2", "atoms_within_4_Å_of_the_defect_or_described_below,_by_their_numbers_in_this_cell,_xyz_in_Å": "the vacant site: 0.28 1.21 -0.83; H 155: 0.00 0.00 0.00; Zn 71: 1.58 0.04 0.42; Ga 17: 1.03 2.52 -1.74; Zn 54: -1.10 -1.25 0.63; Zn 41: -1.28 0.78 -1.88; O 118: -2.05 0.03 1.80; O 139: -2.57 -0.30 -0.85; O 84: 2.31 1.95 0.97; O 130: 0.68 4.01 -0.67; O 83: 2.54 -0.93 -1.02; O 148: -0.43 -0.69 -2.91; O 152: 2.86 2.19 -1.81; O 103: -0.70 -2.90 -0.24; O 127: 2.09 -0.54 2.19; Zn 48: -1.21 3.90 0.07; O 113: -2.44 2.44 0.37; O 74: 0.47 3.17 -3.39; Zn 49: 1.61 -1.03 -2.77; Zn 52: -1.46 1.94 2.27; Zn 56: 1.34 3.64 1.20; O 80: -0.59 -2.14 2.69; O 144: -2.35 2.05 -2.96; Ga 22: 3.79 2.14 -0.20; In 8: -0.87 -2.76 -2.29; O 136: -0.42 3.57 1.96; Ga 23: -1.60 -0.79 3.42; In 2: -3.74 0.83 0.57; In 10: 2.32 -3.13 -0.72; In 5: 1.12 5.87 -1.67", "about_this_form": ["A wider search in r²SCAN has since found a lower form at this site and charge."], "electrons": "one more than O²⁻, OH⁻, H⁻ and H₂ need", "spin's_spread": {"r²SCAN": 0.044, "LAK": 0.043, "HSE06": 0.039}, "atom_with_the_most_spin_in_its_sphere": {"r²SCAN": "Ga 17", "LAK": "Ga 17", "HSE06": "Ga 17"}, "nuclei,_which_are_any_H_and_the_atoms_with_the_most_spin_or_contact_density": [{"nucleus": "¹H of atom 155", "neighbours_(and_how_many_O_each_metal_has)": "Zn at 1.64 Å (3 O), Zn at 1.78 Å (4 O); nearest O at 2.73 and 2.73 Å", "spin_in_s,_p_and_d": {"r²SCAN": "0.021 0.001 0.000", "LAK": "0.020 0.001 0.000", "HSE06": "0.018 0.001 0.000"}, "isotropic_coupling_MHz": {"r²SCAN": 82.1, "LAK": 79.8, "HSE06": 70.7}, "principal_values_MHz": {"r²SCAN": [78.5, 79.3, 88.5], "LAK": [76.2, 76.9, 86.2], "HSE06": [66.6, 67.4, 78.0]}}, {"nucleus": "⁶⁹Ga of atom 17", "neighbours": "O at 1.85, 1.86 and 1.87 Å; nearest metal Zn at 2.90 Å", "from_the_defect_Å": 1.76, "in_the_perfect_film": "O at 1.83, 1.84, 1.84 and 1.87 Å; nearest metal Zn at 3.07 Å", "moved_from_there_Å": 0.17, "spin_in_s,_p_and_d": {"r²SCAN": "0.099 0.109 0.007", "LAK": "0.103 0.110 0.005", "HSE06": "0.103 0.113 0.009"}, "isotropic_coupling_MHz": {"r²SCAN": 1911, "LAK": 2006, "HSE06": 1967}, "principal_values_MHz": {"r²SCAN": [1839, 1842, 2053], "LAK": [1929, 1931, 2159], "HSE06": [1891, 1894, 2116]}}, {"nucleus": "¹⁷O of atom 74", "neighbours_(and_how_many_O_each_metal_has)": "Ga at 1.85 Å (3 O), Ga at 1.86 Å (4 O), Zn at 2.01 Å (4 O)", "from_the_defect_Å": 3.22, "in_the_perfect_film": "Ga at 1.84 Å (4 O), Ga at 1.84 Å (4 O), Zn at 2.00 Å (4 O)", "moved_from_there_Å": 0.18, "spin_in_s,_p_and_d": {"r²SCAN": "0.005 0.072 0.000", "LAK": "0.005 0.074 0.000", "HSE06": "0.006 0.070 0.000"}, "isotropic_coupling_MHz": {"r²SCAN": -44.9, "LAK": -48.1, "HSE06": -45.1}, "principal_values_MHz": {"r²SCAN": [-30.2, -30.4, -74.0], "LAK": [-33.9, -34.4, -76.2], "HSE06": [-30.5, -30.8, -73.9]}}, {"nucleus": "⁶⁷Zn of atom 41", "neighbours": "O at 1.98, 1.98 and 1.99 Å; nearest metal Ga at 2.90 Å", "from_the_defect_Å": 1.92, "in_the_perfect_film": "O at 1.94, 2.00, 2.00 and 2.02 Å; nearest metal Zn at 3.11 Å", "moved_from_there_Å": 0.12, "spin_in_s,_p_and_d": {"r²SCAN": "0.024 0.028 0.013", "LAK": "0.024 0.029 0.013", "HSE06": "0.026 0.030 0.011"}, "isotropic_coupling_MHz": {"r²SCAN": 108, "LAK": 101, "HSE06": 113}, "principal_values_MHz": {"r²SCAN": [100, 103, 120], "LAK": [93, 96, 115], "HSE06": [105, 107, 126]}}, {"nucleus": "¹⁷O of atom 130", "neighbours_(and_how_many_O_each_metal_has)": "Ga at 1.87 Å (3 O), Zn at 2.02 Å (4 O), Zn at 2.03 Å (4 O), In at 2.16 Å (5 O)", "from_the_defect_Å": 2.84, "in_the_perfect_film": "Ga at 1.87 Å (4 O), Zn at 2.01 Å (4 O), Zn at 2.02 Å (4 O), In at 2.14 Å (5 O)", "moved_from_there_Å": 0.11, "spin_in_s,_p_and_d": {"r²SCAN": "0.004 0.039 0.000", "LAK": "0.004 0.042 0.000", "HSE06": "0.005 0.039 0.000"}, "isotropic_coupling_MHz": {"r²SCAN": -40.3, "LAK": -41.1, "HSE06": -41.2}, "principal_values_MHz": {"r²SCAN": [-32.1, -32.3, -56.6], "LAK": [-32.9, -33.0, -57.3], "HSE06": [-32.8, -33.2, -57.7]}}, {"nucleus": "⁶⁷Zn of atom 54", "neighbours": "O at 1.91, 1.98, 2.29 and 2.30 Å; H at 1.78 Å; nearest metal Ga at 2.87 Å", "from_the_defect_Å": 1.78, "in_the_perfect_film": "O at 1.92, 2.00, 2.13, 2.19 and 2.39 Å; nearest metal Ga at 2.83 Å", "moved_from_there_Å": 0.92, "spin_in_s,_p_and_d": {"r²SCAN": "0.003 0.007 0.006", "LAK": "0.003 0.008 0.005", "HSE06": "0.004 0.007 0.004"}, "isotropic_coupling_MHz": {"r²SCAN": 14.7, "LAK": 13.7, "HSE06": 15.2}, "principal_values_MHz": {"r²SCAN": [12.2, 13.7, 18.3], "LAK": [11.2, 12.6, 17.3], "HSE06": [13.1, 14.1, 18.4]}}, {"nucleus": "¹¹⁵In of atom 5", "neighbours": "O at 2.09, 2.11, 2.11, 2.16 and 2.22 Å; nearest metal Zn at 2.96 Å", "from_the_defect_Å": 4.81, "in_the_perfect_film": "O at 2.08, 2.09, 2.12, 2.14 and 2.22 Å; nearest metal Zn at 2.96 Å", "moved_from_there_Å": 0.1, "spin_in_s,_p_and_d": {"r²SCAN": "0.003 0.002 0.001", "LAK": "0.002 0.002 0.001", "HSE06": "0.003 0.002 0.001"}, "isotropic_coupling_MHz": {"r²SCAN": 86.9, "LAK": 70.5, "HSE06": 77.3}, "principal_values_MHz": {"r²SCAN": [83.9, 84.3, 92.5], "LAK": [67.3, 67.7, 76.3], "HSE06": [74.1, 74.5, 83.2]}}], "ESR_pattern's_standard_deviation_mT": {"whole": {"r²SCAN": 77.0, "LAK": 80.6, "HSE06": 79.1}, "without_the_nucleus_that_adds_most": {"r²SCAN": 9.2, "LAK": 7.6, "HSE06": 8.2}}, "run_times": ["r²SCAN single point with spin, and hyperfine couplings, in VASP (156 atoms): 1,152 s on 16 vCPUs (Intel Xeon).", "LAK single point with spin, and hyperfine couplings, in VASP (156 atoms): 884 s on 16 vCPUs (AMD EPYC).", "HSE06 single point with spin, and hyperfine couplings, in VASP (156 atoms): 3,825 s on 32 vCPUs (AMD EPYC)."]}